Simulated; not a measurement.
{"formula": "La4CoGa", "space_group": "C2/c", "property": "Bader charges", "method": {"name": "r²SCAN, with Bader's analysis of the density", "program": "our DFT code", "known_error": "In our tests on over 100 crystals, our DFT code's and VASP's mean charges of an element differed by 0.01 e in the median, and by about 0.3 e at most, in perchlorates, where our DFT code's match a calculation with all the electrons."}, "notes": ["Sites are numbered by element in the order of the structure's list, and are given only where an element's atoms differ by 0.05 e or more.", "A Bader charge is not an oxidation state: in a salt it's usually smaller, and in an alloy it also counts how the atoms share the space.", "Our own script averages the atoms' charges, and gives any maximum of the density on a bond between two like atoms of a non-metal or metalloid to those atoms.", "The remaining notes are on the crystal's structure and ground state.", "r²SCAN puts the magnetic metals Cr, Fe and Co too low in energy beside many of their compounds, so one that has been made can seem unstable, most of all where that element is among its competing phases.", "r²SCAN can give a metal moments that are too large, or that the real one lacks, and can choose the wrong order."], "caution": "Some of these results are doubtful; see the notes after them.", "structure": {"cell": {"a": 8.966, "b": 14.313, "c": 6.35, "beta": 120.17}, "sites": [["La", "8f", 0.1202, 0.187, 0.0847], ["La", "8f", 0.2298, 0.4385, 0.3292], ["Co", "4e", 0, 0.0086, 0.25], ["Ga", "4e", 0, 0.6243, 0.25]], "relaxed_in": "r²SCAN", "starting_structure": "a calculated one from the Alexandria database"}, "values": {"mean_charges_e": null}, "ground_state": {"method": "r²SCAN", "program": "our DFT code", "energy_above_hull_meV_per_atom": 57, "magnetic_order": "ferromagnetic"}, "notes_on_the_results": {"notes": ["A run for this analysis departs from the ground state's: a moment differs by 0.83 μB. So one of the two isn't converged, or they are in different states. For that reason its figures, which follow, don't count as the crystal's values.", "Bader charges, in e, as each element's mean: La +0.77, Co −1.38 and Ga −1.70.", "Where an element's atoms differ, their charges by site are: La1 +0.74 and La2 +0.80.", "The atoms' regions have mean volumes, in Å³, of: La 29.9, Co 22.0 and Ga 34.6."]}, "run_times": {"this_property": ["Our DFT code, r²SCAN single point with Bader charges (12 atoms, 384 k-points, spin-polarised): 2.1 min on 32 vCPUs (AMD EPYC)."]}}